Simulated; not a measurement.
{"formula": "La4N2Te2Se", "space_group": "C2/m", "property": "lattice thermal conductivity", "of": {"temperature_K": 600}, "method": {"name": "the phonons' Boltzmann equation with three-phonon, four-phonon and isotope scattering, and wave-like tunnelling between branches, on forces from r²SCAN+rVV10", "program": "The DFT code, phono3py 4.13 and FourPhonon 1.3, with our own scripts for the force constants", "known_error": "In our test of r²SCAN near 300 K on 44 crystals that are bonded in three dimensions, it lay typically 13% above single crystals' measured values and 50% above polycrystals', and one in ten was off by a factor of 2."}, "notes": ["Te and Se are ordered here on sites with like surroundings, over which a real sample may mix them at random. The conductivity is the ordered model's. Scattering by disorder is left out, so the disordered alloy's may be several times lower, above all where it mixes unlike masses.", "The conductivity is a mean over directions, for the perfect lattice as it is at 0 K, whether or not that survives to this temperature.", "The force constants were fitted to the forces in 158 randomly displaced supercells, with Born charges found by perturbation theory with r²SCAN.", "The strongest bonds set the cubic forces' share, which says little of a loosely held atom.", "The carriers' medians are weighted by the heat that each mode carries, and that of the free path needn't be the product of the other two. These medians follow whichever modes still carry the heat, so more scattering can raise them.", "The carriers' speed along a direction is only its part that way, and the figures that name no direction are of the mean.", "Branches are counted from the lowest at each wavevector.", "The phonons' mesh has 1,350 wavevectors, and a listed mode's share of the heat is that of all its equivalent wavevectors together. The modes nearest Γ also stand for the longer waves that the mesh misses, so their shares, and those of the lowest frequencies, depend on the mesh.", "Tunnelling between branches is in the conductivity, and is left out of the shares of the heat and of the medians.", "An element's sites are numbered in the order in which the structure lists them.", "Wavevectors q are in the reciprocal axes of the conventional cell.", "The values leave out spin–orbit coupling.", "The remaining notes are on the crystal's structure and ground state.", "Without spin–orbit coupling, a narrow gap in r²SCAN+rVV10 of a compound of Sb, Te, Hg or Tl can be too wide as well as too narrow."], "values": {"conductivity_W_per_m_K": 1.5, "conductivity_by_axis_W_per_m_K": {"a": 1.1, "b": 2.2, "c": 0.95}, "principal_conductivities_W_per_m_K": [0.94, 1.2, 2.2], "isotopically_pure_conductivity_W_per_m_K": 1.5, "conductivity_in_100_nm_grains_W_per_m_K": 1.3, "conductivity_by_axis_within_one_100_nm_grain_W_per_m_K": {"a": 0.99, "b": 2.0, "c": 0.8}, "frequency_below_which_heat_is_carried_in_100_nm_grains_cm-1": {"50%": 59, "90%": 369}, "percent_of_heat_by_the_lowest_three_branches_in_100_nm_grains": 57, "lattice_thermal_diffusivity_mm2_per_s": 0.99, "isochoric_heat_capacity_MJ_per_m3_K": 1.48, "heat_carriers": {"median_free_path_nm": 7.4, "median_speed_km_per_s": 2.0, "median_lifetime_ps": 4.4, "percent_of_heat_capacity_that_carries_half_the_heat": 3.1}, "heat_carriers_along_the_best_direction": {"median_speed_km_per_s": 1.5, "median_lifetime_ps": 3.9, "percent_of_heat_capacity_that_carries_half_the_heat": 3.2}, "heat_carriers_along_the_worst_direction": {"median_speed_km_per_s": 1.4, "median_lifetime_ps": 5.9, "percent_of_heat_capacity_that_carries_half_the_heat": 0.75}, "frequency_below_which_heat_is_carried_cm-1": {"50%": 51, "90%": 342}, "percent_of_heat_by_frequency_cm-1": {"0 to 50": 48, "50 to 100": 32, "100 to 150": 8, "150 to 200": 1, "200 to 250": 0, "250 to 300": 0, "300 to 350": 2, "350 to 400": 2, "400 to 450": 1, "450 to 500": 3, "over 500": 3}, "percent_of_heat_by_branch": {"1": 16, "2": 24, "3": 22, "4": 4, "5": 3, "6": 2, "7 to 27": 28}, "modes_that_carry_the_most_heat": [{"branch": 3, "at": "q = (0, 1/15, 0)", "equivalent_wavevectors": 2, "frequency_cm-1": 21, "speed_km_per_s": 4.0, "lifetime_ps": 40, "percent_of_heat": 2.5}, {"branch": 3, "at": "q = (0, 0, 1/9)", "equivalent_wavevectors": 2, "frequency_cm-1": 20, "speed_km_per_s": 3.9, "lifetime_ps": 28, "percent_of_heat": 1.5}, {"branch": 3, "at": "q = (1/5, 1/15, 0)", "equivalent_wavevectors": 4, "frequency_cm-1": 27, "speed_km_per_s": 3.9, "lifetime_ps": 13, "percent_of_heat": 1.2}, {"branch": 2, "at": "q = (1/5, 0, −1/9)", "equivalent_wavevectors": 2, "frequency_cm-1": 13, "speed_km_per_s": 2.4, "lifetime_ps": 54, "percent_of_heat": 1.1}, {"branch": 3, "at": "q = (1/5, 1/15, −1/9)", "equivalent_wavevectors": 4, "frequency_cm-1": 30, "speed_km_per_s": 3.8, "lifetime_ps": 11, "percent_of_heat": 1.0}, {"branch": 2, "at": "q = (0, 1/15, 0)", "equivalent_wavevectors": 2, "frequency_cm-1": 13, "speed_km_per_s": 2.5, "lifetime_ps": 33, "percent_of_heat": 0.9}, {"branch": 2, "at": "q = (1/5, 1/15, 0)", "equivalent_wavevectors": 4, "frequency_cm-1": 16, "speed_km_per_s": 2.3, "lifetime_ps": 26, "percent_of_heat": 0.8}, {"branch": 3, "at": "q = (0, 1/15, 1/9)", "equivalent_wavevectors": 4, "frequency_cm-1": 27, "speed_km_per_s": 3.5, "lifetime_ps": 10, "percent_of_heat": 0.8}], "heat_capacity_weighted_anharmonic_linewidth_percent_of_frequency": 3.2, "cubic_forces_at_classical_thermal_displacements_percent_of_harmonic": 21, "four_phonon_percent_of_heat_carrying_phonons_scattering": 12, "tunnelling_percent_of_conductivity": 10}, "structure": {"cell": {"a": 16.084, "b": 4.196, "c": 7.754, "beta": 110.34}, "sites": [["La", "4i", 0.2117, 0, 0.155], ["La", "4i", 0.4591, 0, 0.2396], ["N", "4i", 0.3265, 0, 0.0234], ["Te", "4i", 0.1318, 0, 0.5354], ["Se", "2a", 0, 0, 0]], "relaxed_in": "r²SCAN+rVV10", "starting_structure": "a calculated one from the Alexandria database"}, "ground_state": {"method": "r²SCAN+rVV10", "program": "dft", "energy_above_hull_meV_per_atom": 5, "magnetic_order": "none"}, "notes_on_the_results": {"notes": ["The direction of the lowest principal value lies 6° from c.", "The conductivity would be 15% higher without four-phonon scattering, and 3% lower in the relaxation-time approximation.", "Our own correction for the longest sound waves, which phono3py's mesh samples poorly, gives 7% of the conductivity.", "The grains' walls are taken to scatter every phonon. The conductivity in grains includes 0.15 W/(m K) of tunnelling, which was calculated again with the walls' scattering added to the modes' widths. The values by axis within one grain include tunnelling.", "Tunnelling isn't calculated again for the mean values without four-phonon scattering and with one isotope of each element, but is held at 0.15 W/(m K).", "By the fitted force constants, the lowest optical mode at Γ is 69 cm⁻¹, with 45% of its kinetic energy on La (35% on La1) and 44% on Te; and the lowest mode of the waves that double the cell, at q = (0, 0, 1/2), is 28 cm⁻¹, moving the atoms mostly along b, with 74% of its kinetic energy on La (44% on La1 and 30% on La2), 12% on Te and 10% on Se. Under 40 cm⁻¹ the fit can be off by tens of cm⁻¹, and can hide a weak instability. A mode can be low because its atoms are heavy, so these shares needn't show which atom is held most loosely.", "A separate calculation of its harmonic spectrum, by frozen waves, found no imaginary mode at its own wavevectors."]}, "run_times": {"this_property": ["Drawing of randomly displaced supercells: 1 s on 4 vCPUs (Intel Xeon).", "r²SCAN+rVV10 single point, 126 runs: from 9 s (45 atoms, 4 k-points) to 26 s (45 atoms, 12 k-points) on 16 vCPUs (AMD EPYC), summing to 32 min.", "r²SCAN+rVV10 single point, 36 runs (27 atoms): from 15 s to 25 s (both of those: 8 k-points) on 4 vCPUs (AMD EPYC), summing to 12 min.", "r²SCAN DFPT permittivity and Born charges with their ground state (9 atoms, 96 k-points, further k-points of its own for the field's response): 50 s on 16 vCPUs (AMD EPYC).", "phono3py and FourPhonon, phonon Boltzmann transport with three-phonon scattering and randomly sampled four-phonon processes, after a fit of force constants to given forces (9 atoms, 1,350 three-phonon q-points): 6.6 min on 16 vCPUs (AMD EPYC).", "Together these used 11 vCPU-hours."]}}